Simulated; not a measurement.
{"film": "amorphous In–Ga–Zn oxide (In:Ga:Zn = 1:4:1)", "defect": "one added H", "method": "Plane-wave PAW DFT in VASP 6.6.1, with the potentials In_d, Ga_d_GW, Zn, O and H, at 450 eV, in a periodic amorphous cell of about 72 metal atoms, made self-consistent at the one k-point (¼, ¼, ¼). Each run begins with a rough one in PBEsol, which in a charged cell gives a BRMIX warning, as it starts from neutral atoms. Every run is a single point at a structure that r²SCAN relaxed in our DFT code, in a cell that a learned potential had quenched. A defect's structure is a minimum from a search about one site. It needn't be the lowest there, nor its charge the stable one. The cell has one defect for about 100 O, and a uniform background cancels any charge. Its O are matched to the perfect film's by the least movement, which also names any vacant site, and a distance from the defect is from the nearest of that site and its H. r²SCAN and LAK are meta-GGAs, and HSE06 is a screened hybrid. A shift is a core electron's binding energy, as XPS sees it, less its element's mean in the perfect cell. An initial-state shift has no hole, and is that of the depth of r²SCAN's 1s level, for the metals too. A shift with the hole comes from the cost in total energy of taking an electron from one atom's O 1s, In 3d, Ga 2p or Zn 2p shell and out of the cell, while the valence electrons relax, without spin, and the atoms and the other core electrons are held. That cost less the 1s level's depth is set against its mean over eight O, or two atoms of that metal, drawn at random from the perfect cell, and the difference is added to the initial-state shift. A defect's cell is aligned with the perfect one on the levels of the half of the atoms that lie furthest from the defect. The atoms described are any hydroxyl's O, the nearest metal to any H on metal and, where electrons are trapped, the nearby metal or pair of metals whose spheres gain most s electrons in r²SCAN. Beside an H, those must also match the metals that hold the electrons in our DFT code. If that leaves no O or no metal, the most changed one is added, which is that within 4 Å whose 1s level the defect moves most, up or down. In, Ga and Zn count as bonded to O within 2.65, 2.35 and 2.5 Å, and to H within 2.45, 2.2 and 2.25, and H to O within 1.3.", "film's_making": "The film is modelled by 8 cubic, periodic and stoichiometric cells of 174 atoms, with no surface and no hydrogen of their own. A learned potential cooled each from a melt, at 10 K/ps from 1,900 to 700 K, at no pressure. r²SCAN relaxed the cells to zero pressure, though a cube keeps a shear stress of about 1 GPa, and aged them: it put a vacancy (neutral, and +2) or a proton at each O, or a hydride beside each metal atom, relaxed, undid that and relaxed again, and kept any form that was over 0.04 eV lower with no O–O or metal–metal bond. A wider search can still find lower ones. A sputtered or ALD film isn't made so, and its structure may differ.", "known_errors": "An initial-state shift can have the wrong sign beside a defect: in our first 450 or so defects, r²SCAN's hole added 0.4 to 1.0 eV at a hydroxyl, and took 0.3 to 1.0 eV from a metal with trapped electrons, 0.2 ± 0.1 from a hydride's metal and 0.1 ± 0.2 from an O beside a vacancy. Beside a charged defect that was alone, with no free carriers, the shifts would be roughly 0.2 eV higher for each positive charge and lower for each negative one, which can be 100% of them, and that isn't added. The few drawn atoms leave the zero of the shifts with a hole unsure by about 0.04 eV, or 8% of a shift of 0.5 eV. In five defects' cells, a cutoff of 600 eV or four k-points moved r²SCAN's shifts by at most 0.01 eV, or 2% of their mean size. Between gases, such shifts were within about 5% of those of PySCF with all electrons, though each metal had only two or three gases. No larger cell was tried, and no second code has repeated a film.", "lab_check": "Against hydroxyls' measured O 1s shifts in eight crystalline hydroxides and oxyhydroxides, r²SCAN's were 14% (0.16 eV) off on average, mostly too small, which passes our bar of 25%. LAK's and HSE06's were 12% off. In amorphous InGaZnO₄, ZnGa₂O₄ and ZnAl₂O₄, seven separations of O 1s from a metal's line, less the same in that metal's own oxide, were 92% (0.23 eV) off in r²SCAN, which misses that bar, though the sources themselves scatter by 0.1 to 0.3 eV. The shifts of metal–metal bonds in GaSe and InSe had the right sign and were 33% too small, but are too few for a test. No shift at a vacancy or a hydride was checked.", "series": "XPS shifts: added H atoms in amorphous In–Ga–Zn oxide (In:Ga:Zn = 1:4:1)", "cell": {"name": "cell 3, site 107", "atoms_with_no_defect": "In12 Ga48 Zn12 O102", "side_Å": 12.95, "film's_density_g/cm³": 5.53}, "charge": "−1", "hydrogen_is": "H on metal", "atoms_within_4_Å_of_the_defect_or_described_below,_by_their_numbers_in_this_cell,_xyz_in_Å": "H 174: 0.00 0.00 0.00; Ga 55: -0.68 -1.32 0.81; Ga 52: 0.67 1.62 -0.14; O 91: -1.15 2.09 -0.46; O 107: -1.49 -1.67 -0.95; O 126: 2.10 0.74 -1.07; O 136: 0.84 -1.43 1.84; O 131: 0.84 1.64 1.75; O 113: 1.10 -2.08 -1.33; Ga 23: -0.30 -1.35 -2.36; O 78: -1.95 -0.40 1.88; Ga 50: 2.53 -1.01 -0.85; O 74: -0.56 0.40 -2.78; Zn 68: 1.27 0.12 2.92; In 11: -2.03 1.75 -2.37; O 103: -1.07 -3.16 1.37; O 79: 1.40 3.30 -0.87; O 127: 3.23 -1.64 0.75; In 4: -3.38 0.98 1.31; Ga 40: -3.30 -1.66 -1.14; O 171: -3.86 0.04 -0.60", "about_this_form": ["This form came from a search for H on metal, which usually isn't the lowest at this charge: in r²SCAN a hydroxyl beside a metal–metal bond is often lower."], "atoms": [{"line": "O 1s of atom 136", "is": "the most changed O within 4 Å", "neighbours_(and_how_many_O_each_metal_has)": "Ga at 1.84 Å (4 O), Ga at 1.88 Å (5 O), Zn at 1.94 Å (5 O)", "from_the_defect_Å": 2.48, "in_the_perfect_film": "Ga at 1.80 Å (4 O), Zn at 1.97 Å (5 O), Ga at 1.98 Å (5 O)", "moved_from_there_Å": 0.38, "initial-state_shift_in_r²SCAN_eV": -1.16, "of_which_the_change_from_the_perfect_film_eV": -0.65, "shift_with_the_hole_eV": {"r²SCAN": -1.1, "LAK": -1.13, "HSE06": -1.14}}, {"line": "Ga 2p of atom 55", "is": "the nearest metal to an H on metal", "neighbours": "O at 1.84, 1.90, 1.96 and 1.96 Å; H at 1.70 Å; nearest metal Ga at 3.20 Å", "from_the_defect_Å": 1.7, "in_the_perfect_film": "O at 1.80, 1.85, 1.85 and 1.88 Å; nearest metal Ga at 3.17 Å", "moved_from_there_Å": 0.29, "initial-state_shift_in_r²SCAN_eV": -0.36, "of_which_the_change_from_the_perfect_film_eV": -0.36, "shift_with_the_hole_eV": {"r²SCAN": -0.52, "LAK": -0.51, "HSE06": -0.54}}], "other_atoms_within_4_Å": {"columns": "the atom (and its neighbours), its distance from the defect in Å, its initial-state shift in r²SCAN, and the change in that from the perfect film, in eV", "rows": ["Ga 52 (4 O and 1 H, was 4 O) 1.75 -0.27 -0.30", "O 91 (InGa2) 2.42 -0.27 -0.33", "O 107 (Ga3) 2.43 -0.20 -0.49", "O 126 (Ga2Zn) 2.47 -0.33 -0.37", "O 131 (Ga2Zn) 2.54 -0.24 -0.28", "O 113 (Ga3) 2.71 0.42 0.04", "Ga 23 (4 O) 2.74 -0.26 -0.11", "O 78 (InGa2) 2.74 -0.02 -0.23", "Ga 50 (4 O) 2.86 0.03 -0.07", "O 74 (InGaZn) 2.87 -0.54 0.00", "Zn 68 (5 O) 3.19 -0.51 -0.18", "In 11 (5 O) 3.58 -0.14 0.00", "O 103 (Ga3) 3.60 -0.16 -0.34", "O 79 (InGaZn2) 3.69 -0.33 -0.29", "O 127 (InGa2) 3.70 -0.01 -0.09", "In 4 (5 O) 3.76 0.00 -0.04", "Ga 40 (4 O) 3.87 -0.31 -0.18", "O 171 (InGa2) 3.91 0.24 0.00"]}, "initial-state_shifts_in_r²SCAN_of_the_cell's_102_O": {"mean_change_from_the_perfect_film_of_the_12_within_4_Å_eV": -0.25, "greatest_eV": {"here": 0.71, "at_the_same_sites_in_the_perfect_film": 0.74}, "number_over_+0.8_eV": {"here": 0, "at_the_same_sites_in_the_perfect_film": 0}}, "rough_addition_to_the_shifts_beside_the_defect_if_it_were_alone,_with_no_background_or_free_carriers,_as_a_point_charge_in_the_film's_calculated_static_permittivity_eV": -0.22, "mean_seconds_for_one_hole_on_16_vCPUs,_with_the_last_two_starting_from_r²SCAN's_orbitals": {"the start in PBEsol": 252, "r²SCAN": 422, "LAK": 424, "HSE06": 2553}, "run_times": ["r²SCAN ground state, with core levels and field gradients, in VASP, 2 runs (174 to 175 atoms): 761 to 789 s each on 16 vCPUs (AMD EPYC).", "single points with a core hole in r²SCAN, then LAK, then HSE06, in VASP, 2 runs (175 atoms): 2,665 to 4,638 s each on 16 vCPUs (AMD EPYC, Intel Xeon).", "LAK ground state, with core levels and field gradients, in VASP (175 atoms): 911 s on 16 vCPUs (AMD EPYC).", "HSE06 ground state, with core levels and field gradients, in VASP (175 atoms): 3,435 s on 16 vCPUs (AMD EPYC)."]}